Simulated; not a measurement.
{"formula": "BaCa(CO3)2", "space_group": "P2_1/m", "property": "spin–orbit splittings at the band edges", "method": {"name": "r²SCAN with spin–orbit coupling", "program": "dft", "known_error": "In our tests on 11 semiconductors with no atom heavier than tellurium, r²SCAN's split-off energies were typically 5% under the measured ones (in Carrier and Wei, arXiv:cond-mat/0403409), while its gaps are usually too narrow, and its spin splittings have had only one test against measurement (Sakano et al., arXiv:1205.3005)."}, "notes": ["The bands, and so the gap, were made self-consistent with spin–orbit coupling, with no atom moved.", "The crystal has an inversion, which with time reversal keeps every level twofold, so no band's spins are split.", "Coordinates of k are in the reciprocal axes of the conventional cell.", "The remaining notes are on the crystal's structure and ground state.", "The gap in r²SCAN is typically 20 to 30% too narrow, by our tests."], "structure": {"cell": {"a": 6.541, "b": 5.249, "c": 8.093, "beta": 106.22}, "sites": [["Ba", "2e", 0.2102, 0.25, 0.3518], ["Ca", "2e", 0.3038, 0.25, 0.8767], ["C", "2e", 0.7478, 0.25, 0.399], ["C", "2e", 0.7531, 0.25, 0.8854], ["O", "2e", 0.6402, 0.25, 0.5086], ["O", "2e", 0.9374, 0.25, 0.8638], ["O", "4f", 0.1923, 0.5382, 0.6538], ["O", "4f", 0.3475, 0.5394, 0.1063]], "relaxed_in": "r²SCAN", "starting_structure": "a calculated one from the Materials Project"}, "values": {"r²SCAN_gap_without_the_coupling_eV": 5.4, "r²SCAN_gap_with_the_coupling_eV": 5.4, "valence_top_at": "zone-boundary point k = (0.5, 0, 0)", "conduction_bottom_at": "zone-boundary point k = (0.5, 0, −0.5)", "valence_spin_splitting_meV": 0, "valence_spin_splitting_coefficient_α_eV_Å": 0, "conduction_spin_splitting_meV": 0, "conduction_spin_splitting_coefficient_α_eV_Å": 0}, "ground_state": {"method": "r²SCAN", "program": "dft", "energy_above_hull_meV_per_atom": 0, "magnetic_order": "none"}, "notes_on_the_results": {"notes": ["Without the coupling, neither edge is a threefold level that lies clear of the other bands, so no split-off energy is given.", "The remaining notes are on the crystal's structure and ground state.", "The crystal's relaxation began in space group P2_1 with 20 atoms in the primitive cell, and ended within 0.03 Å of the higher symmetry of space group P2_1/m."]}, "run_times": {"this_property": ["r²SCAN+SOC single point with band energies (20 atoms, 36 k-points, with a search for the band edges over many further k-points): 26 s on 16 vCPUs (AMD EPYC)."]}}